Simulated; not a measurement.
{"material": "Fd-3m ScNi₂(110) on Cmcm CrB(111)", "family": "joints between two conductors", "design": {"substrate": "CrB", "film": "ScNi2", "fit": 1}, "method": "One abrupt interface between two stoichiometric slabs in vacuum, at 0 K, with the film strained to the substrate. Indices are on the axes of each space group's standard setting. Each crystal was relaxed beforehand in r²SCAN+rVV10 in VASP. The learned potential PET-MAD ranked its faces and endings, and with D3 chose the arrangement, and but for magnetic metals and some other magnets set the film's thinning and inner displacements and each slab's far face, which DFT holds as they are. r²SCAN+rVV10 in our DFT code (PAW, 480 eV, dipole correction) relaxed up to 6 Å on each side of the interface, and the same atoms of each slab alone, for up to three pairs of endings. The values are those of the pair with the highest work of separation less the cost of its two cuts, which is the potential's less what the bare slabs gain in DFT.", "check_against_measurements": {"summary": "The works were compared with published values for 30 pairs. The 6 pairs of solid elements, whose values rest on estimated surface energies, were 0.27 J/m² off (root mean square), but the 24 of a metal on a carbide, nitride or boride, mostly measured as liquid drops and then raised by 28% (the median by which the solid metals' calculated surface energies exceed their liquids' measured surface tensions), were 1.3 J/m² too high on average, and their differences hardly beat predicting none (1.15 against 1.26 J/m²). The work functions of 41 faces, nearly all of elements, were 0.31 eV off, and 0.11 eV too low on average. Works between other compounds, and the distance, are unchecked. About a fifth of the library was added after this comparison: most of its magnets, ordered alloys and semimetals, every crystal of over 24 atoms, and those with Pr, Nd or a noble gas.", "properties": {"work of separation": {"bar": "missed, with an error in a change of 1.18 J/m², against a bar of 0.45 and 1.44 for predicting no change", "least_change_taken_as_resolved": "1.45 J/m²"}, "contact potential": {"bar": "missed, with an error in a change of 0.41 eV, against a bar of 0.30 and 0.82 for predicting no change", "least_change_taken_as_resolved": "0.45 eV"}}}, "warnings": ["Nothing tests how far the two crystals would react in time, or whether this interface could be grown. Other faces, endings or oxygen contents can give very different values."], "substrate": {"formula": "CrB", "space_group": "Cmcm", "lattice_lengths_A": [2.905, 7.79, 2.899], "face": "(111)", "cells_in_the_ending": 1, "outer_planes_before_relaxing": "CrB, CrB at 0.7 Å, CrB at 2.1 Å, CrB at 2.6 Å", "on_the_relaxed_bare_face": "each element's outermost atom lies at a depth of 0.0 Å for B and 0.3 Å for Cr", "bare_work_function_eV": 5.12}, "film": {"formula": "ScNi2", "space_group": "Fd-3m", "lattice_lengths_A": [6.838, 6.838, 6.838], "face": "(110)", "cells_in_the_ending": 1, "outer_planes_before_relaxing": "Ni₂, Sc₂Ni₂ at 1.2 Å, Ni₂ at 2.4 Å", "on_the_relaxed_bare_face": "each element's outermost atom lies at a depth of 0.0 Å for Ni and 0.9 Å for Sc", "note": "The lattice lengths are the unstrained crystal's, and the bare levels the strained film's.", "bare_work_function_eV": 4.27}, "fit": "1 cell of ScNi₂(110) on 2 of CrB(111), with [1-10] along [11-2], in 33.1 Å² and 78 atoms; the film is strained by +4.9% and −4.6% in the plane and +0.5% along its normal", "values": {"work_of_separation_J_per_m2": 4.81, "shortest_distance_across_A": 1.94, "contact_potential_eV": -0.85}, "standard_errors": {}, "definitions": {"work_of_separation_J_per_m2": "The energy to part the interface into two relaxed slabs, with the film still strained.", "shortest_distance_across_A": "The shortest distance between an atom of the substrate and one of the film.", "contact_potential_eV": "The film's work function less the substrate's, on the bare faces that join."}, "search": ["the learned potential PET-MAD, with D3's dispersion, relaxed 32 placings of 3 pairs of endings, and has a work of separation of 5.22 J/m² for this one", "CrB ends, before relaxing and in one cell of its face, in CrB, CrB at 0.7 Å, CrB at 2.1 Å, CrB at 2.6 Å", "ScNi₂ ends, before relaxing and in one cell of its face, in Ni₂, Sc₂Ni₂ at 1.2 Å, Ni₂ at 2.4 Å"], "other_endings": ["in the same DFT with ScNi₂ ending in Sc₂Ni₂, Ni₂ at 1.2 Å, Sc₂Ni₂ at 2.4 Å, which ranks 0.62 J/m² behind: contact potential −1.45 eV and work of separation 4.19 J/m², with a bare work function of 3.67 eV for ScNi₂ and Ni–B nearest across (its joined cell's furthest atom, of Ni, moved 0.27 Å)", "in the same DFT with ScNi₂ ending in Ni, Sc₂Ni₂ at 1.2 Å, Ni₂ at 2.4 Å (the cut goes through a plane of Ni₂, and leaves it partly filled, with Ni), which ranks 0.92 J/m² behind: contact potential −1.04 eV and work of separation 3.88 J/m², with a bare work function of 4.09 eV for ScNi₂ and Ni–B nearest across (its joined cell's furthest atom, of Ni, moved 0.38 Å)"], "bonding": "shortest distance across 1.94 Å (Ni–B, the film's atom first); contacts within 1.17 times their covalent radii and 0.7 Å of both atoms' shortest: Ni–B 12.1 per nm² at 1.94–2.05 Å, Sc–B 6.1 per nm² at 2.44 Å, Ni–Cr 18.2 per nm² at 2.56–2.89 Å, Sc–Cr 6.1 per nm² at 2.74–2.91 Å", "structure": {"cell_A": [[3.076, 4.028, 0.0], [-5.132, 4.028, 0.0], [0.0, 0.0, 35.84]], "symbols": "B Cr Cr B B Cr Cr B B Cr Cr B B Cr Cr B B Cr Cr B B Cr Cr B B Cr Cr B B Cr Cr B B Cr Cr B B Cr Cr B B Cr Cr B B Cr Cr B Sc Sc Ni Ni Ni Ni Sc Sc Ni Ni Ni Ni Sc Sc Ni Ni Ni Ni Sc Sc Ni Ni Ni Ni Sc Sc Ni Ni Ni Ni", "substrate_atoms": 48, "positions_from_the_learned_potential_A": [[0.5, 3.34, 6.69], [2.51, 3.88, 7.01], [-3.63, 5.42, 7.29], [-1.57, 6.08, 7.16], [-2.56, 6.72, 8.65], [0.49, 3.32, 8.85], [-1.55, 4.88, 9.17], [-3.61, 5.5, 9.37], [0.5, 2.19, 10.62], [-2.58, 6.82, 10.78], [-3.6, 4.37, 11.18], [-1.55, 4.97, 11.34], [-2.58, 5.7, 12.59], [0.5, 2.27, 12.75], [2.55, 3.85, 13.16], [-3.61, 4.46, 13.32], [0.51, 1.15, 14.58], [-2.58, 5.79, 14.74], [0.51, 3.32, 15.12], [2.56, 3.92, 15.29], [-2.58, 4.63, 16.52], [0.48, 1.25, 16.71], [-2.53, 6.81, 17.05], [0.5, 3.36, 17.28], [-3.6, 3.34, 6.69], [-1.59, 3.88, 7.01], [0.47, 5.42, 7.29], [-0.55, 2.05, 7.16], [-1.53, 2.69, 8.65], [-3.61, 3.32, 8.85], [-0.52, 0.85, 9.17], [0.5, 5.5, 9.37], [-0.53, 6.22, 10.62], [-1.55, 2.8, 10.78], [0.5, 4.37, 11.18], [-0.52, 0.95, 11.34], [-1.55, 1.67, 12.59], [-0.52, 6.3, 12.75], [-1.55, 3.85, 13.15], [0.5, 4.45, 13.32], [-0.52, 5.18, 14.58], [-1.55, 1.75, 14.73], [-3.61, 3.32, 15.12], [-1.56, 3.94, 15.26], [1.52, 4.61, 16.52], [-0.53, 5.26, 16.69], [-1.53, 2.75, 16.95], [-3.6, 3.39, 17.29], [-0.57, 3.08, 29.14], [-0.48, 6.21, 29.15], [-4.63, 4.64, 29.02], [-3.1, 6.65, 28.99], [1.44, 4.72, 28.15], [-2.5, 4.57, 28.15], [-1.72, 7.2, 26.75], [0.67, 2.09, 26.75], [-0.53, 4.64, 26.84], [-2.07, 2.63, 26.84], [-2.57, 4.64, 25.62], [1.51, 4.65, 25.63], [-0.67, 3.15, 24.41], [-0.39, 6.14, 24.41], [-4.63, 4.64, 24.41], [-3.1, 6.65, 24.41], [1.53, 4.64, 23.22], [-2.58, 4.64, 23.22], [-1.7, 7.16, 21.93], [0.62, 2.08, 21.96], [-0.52, 4.65, 22.02], [-2.06, 2.64, 22.02], [-2.57, 4.65, 20.83], [1.54, 4.66, 20.83], [-0.56, 3.13, 19.5], [-0.43, 6.22, 19.44], [-4.62, 4.59, 19.55], [2.01, 2.63, 19.59], [1.48, 4.72, 18.45], [-2.5, 4.66, 18.45]], "relaxed_positions_A": [[0.5, 3.34, 6.69], [2.51, 3.88, 7.01], [-3.63, 5.42, 7.29], [-1.57, 6.08, 7.16], [-2.56, 6.72, 8.65], [0.49, 3.32, 8.85], [-1.55, 4.88, 9.17], [-3.61, 5.5, 9.37], [0.5, 2.19, 10.62], [-2.58, 6.82, 10.78], [-3.6, 4.37, 11.18], [-1.55, 4.97, 11.34], [-2.58, 5.7, 12.59], [0.5, 2.27, 12.75], [2.55, 3.86, 13.18], [-3.61, 4.46, 13.34], [0.51, 1.16, 14.6], [-2.58, 5.79, 14.74], [0.52, 3.32, 15.14], [2.56, 3.93, 15.32], [-2.57, 4.62, 16.56], [0.5, 1.24, 16.73], [-2.53, 6.82, 17.1], [0.49, 3.35, 17.32], [-3.6, 3.34, 6.69], [-1.59, 3.88, 7.01], [0.47, 5.42, 7.29], [-0.55, 2.05, 7.16], [-1.53, 2.69, 8.65], [-3.61, 3.32, 8.85], [-0.52, 0.85, 9.17], [0.5, 5.5, 9.37], [-0.53, 6.22, 10.62], [-1.55, 2.8, 10.78], [0.5, 4.37, 11.18], [-0.52, 0.95, 11.34], [-1.55, 1.67, 12.59], [-0.52, 6.3, 12.75], [-1.55, 3.86, 13.17], [0.5, 4.46, 13.33], [-0.52, 5.19, 14.59], [-1.55, 1.75, 14.75], [-3.6, 3.33, 15.15], [-1.55, 3.95, 15.29], [1.52, 4.61, 16.56], [-0.52, 5.26, 16.71], [-1.52, 2.75, 16.98], [-3.59, 3.38, 17.33], [-0.57, 3.07, 29.2], [-0.48, 6.2, 29.2], [-4.63, 4.63, 29.08], [-3.1, 6.65, 29.04], [1.43, 4.71, 28.21], [-2.5, 4.56, 28.2], [-1.72, 7.2, 26.81], [0.67, 2.08, 26.81], [-0.53, 4.64, 26.89], [-2.07, 2.62, 26.89], [-2.57, 4.63, 25.68], [1.51, 4.64, 25.68], [-0.67, 3.14, 24.46], [-0.39, 6.13, 24.46], [-4.63, 4.64, 24.46], [-3.1, 6.65, 24.46], [1.52, 4.64, 23.26], [-2.57, 4.63, 23.26], [-1.7, 7.14, 21.99], [0.62, 2.07, 22.02], [-0.52, 4.63, 22.03], [-2.07, 2.62, 22.04], [-2.59, 4.64, 20.87], [1.54, 4.64, 20.86], [-0.55, 3.12, 19.52], [-0.43, 6.22, 19.46], [-4.63, 4.57, 19.54], [2.01, 2.61, 19.62], [1.47, 4.72, 18.5], [-2.49, 4.66, 18.49]], "largest_force_eV_per_A": 0.007}, "run_times": ["structure search with the learned potential PET-MAD and D3 (78 atoms): 138 s on 16 vCPUs (AMD EPYC).", "r²SCAN+rVV10 relaxation of a slab in our DFT code, 7 runs (30 to 78 atoms): 32 to 299 s each on 16 vCPUs (AMD EPYC, Intel Xeon).", "r²SCAN+rVV10 single point of a slab in our DFT code, 7 runs (30 to 78 atoms): 42 to 308 s each on 16 vCPUs (Intel Xeon)."]}